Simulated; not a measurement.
{"formula": "K3ZnNi2F9", "space_group": "P4/mmm", "property": "magnetic ground state among collinear orders", "method": {"name": "r²SCAN+U (U = 2.4 eV on Ni)", "program": "dft", "known_error": "On oxides and halides with a U in our tests, it told rightly whether a magnet has a net moment or is an antiferromagnet in 158 of 184, missed measured ordered moments by 0.3 μB on average, and gave an order to 10 of 11 that really have none. Its competing phases and elements may have used any of our builds. Put on one zero, their energies agreed within 0.13 meV per atom in nine of ten, but about one magnetic run in fifty ended in another state."}, "notes": ["The moments are spins alone, and a site's is that within a sphere whose radius is about 0.4 of its atom's shortest bond.", "In our tests on five chlorides and bromides, the gap in r²SCAN with a U was up to 1.5 eV too narrow. We have tested no fluoride, whose gap may be several eV too narrow."], "caution": "Some of these results are doubtful; see the notes after them.", "structure": {"cell": {"a": 4.024, "c": 12.082}, "sites": [["K", "1a", 0, 0, 0], ["K", "2g", 0, 0, 0.3315], ["Zn", "1d", 0.5, 0.5, 0.5], ["Ni", "2h", 0.5, 0.5, 0.1661], ["F", "1c", 0.5, 0.5, 0], ["F", "2e", 0, 0.5, 0.5], ["F", "2h", 0.5, 0.5, 0.3317], ["F", "4i", 0, 0.5, 0.1661]], "relaxed_in": "r²SCAN+U (U = 2.4 eV on Ni)", "starting_structure": "a calculated one, made by putting other elements into a structure from the Materials Project or the Crystallography Open Database and relaxing it with the learned potential PET-OMat"}, "values": {"magnetic_order": "antiferromagnetic", "kind_of_order_is_decided_in_this_method": true, "net_moment_μB_per_formula_unit": 0.0, "site_moments_μB": {"Ni": [1.74, -1.74]}, "list_of_orders": [{"order": "the ground state's order (spins opposed in all of the Ni–Ni pairs at 4.02 Å and none at 8.07 Å)", "energy_meV_per_magnetic_atom": -60}, {"order": "spins opposed in all of the Ni–Ni pairs at 4.02 Å and all at 8.07 Å", "energy_meV_per_magnetic_atom": -60}, {"order": "spins opposed in 4/5 of the Ni–Ni pairs at 4.02 Å and none at 8.07 Å", "energy_meV_per_magnetic_atom": -49}, {"order": "spins opposed in 4/5 of the Ni–Ni pairs at 4.02 Å and all at 8.07 Å", "energy_meV_per_magnetic_atom": -49}, {"order": "parallel spins", "energy_meV_per_magnetic_atom": 0}]}, "ground_state": {"method": "r²SCAN+U", "program": "dft", "energy_above_hull_meV_per_atom": 1}, "notes_on_the_results": {"notes": ["By their coarse meshes of k-points, the list's energies can be several meV off.", "Spins are opposed in all of the Ni–Ni pairs at 4.02 Å and in none at 5.69 Å. The spins form (111) layers 0.9 to 1.8 Å apart, two up and two down. The pairs that F bridges at over 140° are Ni–F–Ni at 4.02 Å (180°), all opposed.", "This is the lowest state found from 13 collinear starts. The list's distances and energies, per Ni, are from rougher runs with fewer k-points, on the structure relaxed from parallel spins. With the full k-points, and relaxed only where that promised a gain, this state lies 60 meV per Ni below parallel spins. Relaxing this order promised next to no gain, so its structure is the one to which the parallel start relaxed. The list leaves out further states, from −37 up."]}}